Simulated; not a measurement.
{"material": "amorphous Zr₉₄Al₆ oxide", "family": "amorphous high-κ oxides", "design": {"base": "Zr", "second": "Al", "second_percent": 6, "third": null, "third_percent": 0, "fourth": null, "fourth_percent": 0, "nitrogen": 0}, "nominal_atomic_percent": {"Al": 2.02, "O": 66.33, "Zr": 31.65}, "method": "One cell of this glass, which learned potentials quenched from the melt and DFT then relaxed. One cell's values scatter about the glass's. Springs kept the hot anions from pairing. So fast a quench leaves more disorder than a real glass has, and the composition may really crystallise or unmix. VASP then calculated the cells in r²SCAN+rVV10 at one k-point, without spin. A cell counts as relaxed if no force is over 0.15 eV/Å. A learned potential proposes how the ions follow a strain or a field, and directions in which it slides are pinned. That can leave one cell's modulus a fifth too high. The moduli are Voigt's averages, an upper bound. Neighbours are counted within 1.32 times the cation's usual distance to its three nearest anions, and their means are over the cations. The mean bond length averages each kind of bond's median. The formation energy is from the elements' crystals and molecules, whose runs had their own cutoff and k-meshes, with no correction. The electrons' responses are plain r²SCAN's. The spectrum is of independent electrons on a finer mesh, with the empty bands raised by HSE06's shift. Tauc's line is fitted where α is 30,000 to 200,000 per cm, and no gap is given where it ends well below the cells' lowest transitions. The index is at 633 nm, from ε∞ in a finite field, with that spectrum's dispersion.", "check_against_measurements": {"summary": "Against measurements on dense films and bulk glasses of oxides and oxynitrides, this method's mean error, and its root-mean-square error in a change, were: density 1% low and 5% (45 cases); Young's modulus 18% low and 21% (29 cases); index 1% high and 3% (34 cases); dielectric constant κ 3% low and 37% (76 cases); Tauc gap 13% low and 23% (31 cases, and 1 with no value). Over amorphous materials of all sorts, they were 1% high and 2% for 50 bond lengths, and 1% high and 13% for 53 coordination numbers. No formation energy or thermal conductivity was compared.", "properties": {"density": {"bar": "met", "least_change_taken_as_resolved": "12%"}, "Young's modulus": {"bar": "missed, with an error in a change of 21% (23% among films), against a bar of 11% and 64% for predicting no change", "least_change_taken_as_resolved": "26%"}, "refractive index": {"bar": "missed, with an error in a change of 4.1% among films, against a bar of 3.5% and 19% for predicting no change", "least_change_taken_as_resolved": "7%"}, "dielectric constant κ": {"bar": "missed, with an error in a change of 37% (45% among films), against a bar of 15% and 90% for predicting no change", "least_change_taken_as_resolved": "57%"}, "Tauc gap": {"bar": "missed, with an error in a change of 23%, against a bar of 9% and 39% for predicting no change", "least_change_taken_as_resolved": "26%"}, "mean bond length": {"bar": "missed, with an error in a change of 2.7% among films, against a bar of 2% and 22% for predicting no change", "least_change_taken_as_resolved": "4%"}, "mean coordination number": {"bar": "missed, with an error in a change of 13% (15% among films), against a bar of 10% and 69% for predicting no change", "least_change_taken_as_resolved": "17%"}}}, "known_limit": "In the comparison with measurements, five of nine films with much La or Zr had a calculated κ of 1.6 to 1.8 times the measured one, though two of LaLuO₃ had a third too little. So a rise in κ that comes from adding either may not be real.", "atoms_in_the_cell": {"Al": 2, "O": 67, "Zr": 32}, "density_g_per_cm3": 5.369, "youngs_modulus_gpa": 159.819, "mean_coordination": 6.412, "mean_bond_length_angstrom": 2.12, "formation_energy_ev_per_atom": -3.642, "bulk_modulus_gpa": 132.092, "shear_modulus_gpa": 61.547, "failures": [], "structure_from_the_learned_potential": {"cubic_cell_side_angstrom": 10.786, "positions_angstrom": {"Al": [[4.12, 8.467, 2.158], [5.981, 9.657, 0.073]], "O": [[4.599, 7.417, 8.243], [4.979, 5.802, 10.627], [8.007, 8.6, 3.445], [2.264, 0.44, 0.458], [1.013, 1.769, 5.377], [5.855, 9.425, 6.643], [7.492, 8.988, 0.694], [5.513, 1.773, 2.794], [8.38, 3.297, 0.29], [10.099, 2.757, 7.584], [8.709, 5.955, 3.143], [3.697, 6.78, 2.403], [3.056, 5.973, 6.234], [0.244, 0.296, 2.646], [6.584, 9.599, 9.179], [10.762, 2.915, 1.496], [2.389, 4.586, 0.983], [3.32, 0.874, 8.394], [8.553, 8.836, 7.962], [4.333, 7.939, 5.144], [2.78, 9.594, 2.367], [6.168, 6.886, 3.741], [7.888, 1.81, 6.334], [7.281, 10.61, 5.009], [10.597, 5.887, 1.252], [8.357, 0.771, 10.656], [2.169, 6.02, 9.092], [0.501, 1.719, 9.83], [2.612, 4.851, 3.994], [1.081, 7.666, 6.386], [5.969, 1.576, 8.086], [10.152, 8.77, 2.19], [2.945, 9.849, 6.136], [5.772, 5.16, 5.695], [4.937, 3.964, 8.319], [2.675, 3.245, 9.365], [4.944, 4.378, 3.061], [3.273, 3.032, 6.253], [8.956, 0.49, 8.264], [0.092, 9.884, 10.316], [7.876, 5.747, 0.797], [9.875, 9.851, 5.543], [1.076, 7.11, 3.755], [9.771, 6.184, 5.687], [2.414, 2.229, 2.675], [5.883, 3.3, 0.072], [9.483, 7.746, 10.538], [0.871, 0.256, 7.428], [1.759, 7.539, 0.565], [5.23, 9.63, 2.893], [7.891, 0.547, 2.572], [3.785, 2.399, 0.679], [7.883, 3.621, 8.583], [10.155, 6.729, 8.189], [0.884, 4.62, 6.955], [10.243, 4.549, 9.576], [7.276, 6.14, 8.52], [3.61, 0.983, 4.432], [2.51, 8.831, 8.892], [7.578, 7.597, 5.987], [8.146, 4.359, 6.09], [4.589, 8.621, 0.425], [5.74, 2.563, 5.28], [0.028, 4.27, 3.717], [9.478, 1.497, 4.383], [7.839, 3.185, 2.816], [5.482, 0.524, 0.424]], "Zr": [[4.398, 4.386, 1.176], [6.472, 3.493, 6.952], [9.872, 8.023, 6.559], [0.182, 6.397, 10.012], [8.593, 7.519, 1.706], [9.269, 4.377, 1.914], [10.049, 1.154, 6.41], [1.713, 2.609, 0.425], [4.512, 2.208, 9.438], [0.475, 2.287, 3.472], [3.028, 8.086, 6.851], [7.004, 4.87, 10.05], [7.315, 1.766, 4.25], [8.829, 9.612, 9.883], [9.28, 10.183, 3.563], [2.633, 0.939, 6.327], [2.791, 4.482, 7.739], [1.001, 9.673, 1.413], [9.387, 2.281, 9.515], [4.393, 6.059, 4.449], [9.64, 4.785, 7.533], [7.676, 5.928, 4.851], [1.663, 10.692, 9.214], [6.181, 8.877, 4.56], [3.916, 0.665, 2.169], [7.088, 0.148, 7.273], [6.589, 7.886, 7.854], [3.518, 7.279, 9.98], [3.966, 2.943, 4.289], [7.132, 1.803, 1.178], [1.063, 5.729, 5.205], [1.66, 6.126, 2.207]]}}, "structure_relaxed_by_dft": {"cubic_cell_side_angstrom": 10.775, "positions_angstrom": {"Al": [[4.107, 8.456, 2.16], [5.966, 9.654, 0.065]], "O": [[4.594, 7.398, 8.233], [4.984, 5.804, 10.603], [7.999, 8.591, 3.447], [2.266, 0.436, 0.46], [1.015, 1.772, 5.364], [5.841, 9.402, 6.63], [7.472, 8.985, 0.694], [5.519, 1.76, 2.788], [8.363, 3.292, 0.289], [10.093, 2.758, 7.577], [8.704, 5.955, 3.138], [3.698, 6.762, 2.387], [3.059, 5.965, 6.226], [0.233, 0.307, 2.636], [6.571, 9.578, 9.163], [10.741, 2.918, 1.492], [2.388, 4.579, 0.98], [3.323, 0.869, 8.389], [8.542, 8.83, 7.955], [4.319, 7.938, 5.115], [2.771, 9.581, 2.37], [6.166, 6.87, 3.732], [7.879, 1.807, 6.329], [7.269, 10.602, 4.998], [10.583, 5.893, 1.253], [8.342, 0.768, 10.645], [2.17, 6.01, 9.089], [0.504, 1.714, 9.823], [2.621, 4.83, 3.996], [1.076, 7.656, 6.381], [5.955, 1.56, 8.075], [10.146, 8.759, 2.207], [2.916, 9.839, 6.117], [5.763, 5.151, 5.701], [4.941, 3.956, 8.324], [2.679, 3.231, 9.361], [4.949, 4.365, 3.065], [3.271, 3.031, 6.254], [8.95, 0.49, 8.258], [0.091, 9.866, 10.299], [7.865, 5.749, 0.791], [9.859, 9.848, 5.544], [1.095, 7.102, 3.758], [9.76, 6.168, 5.678], [2.393, 2.219, 2.681], [5.877, 3.31, 0.082], [9.467, 7.74, 10.532], [0.874, 0.264, 7.424], [1.748, 7.541, 0.566], [5.224, 9.616, 2.885], [7.896, 0.554, 2.561], [3.784, 2.4, 0.701], [7.872, 3.6, 8.574], [10.156, 6.731, 8.18], [0.889, 4.618, 6.959], [10.219, 4.552, 9.58], [7.286, 6.12, 8.487], [3.61, 0.978, 4.415], [2.505, 8.815, 8.872], [7.573, 7.586, 5.977], [8.148, 4.336, 6.077], [4.577, 8.622, 0.427], [5.726, 2.561, 5.276], [0.056, 4.297, 3.699], [9.468, 1.508, 4.384], [7.838, 3.196, 2.827], [5.479, 0.541, 0.387]], "Zr": [[4.403, 4.396, 1.178], [6.468, 3.48, 6.946], [9.856, 8.016, 6.549], [0.183, 6.403, 10.0], [8.582, 7.517, 1.711], [9.252, 4.381, 1.897], [10.044, 1.153, 6.408], [1.715, 2.607, 0.432], [4.519, 2.192, 9.443], [0.453, 2.288, 3.466], [3.024, 8.078, 6.836], [7.002, 4.867, 10.03], [7.305, 1.772, 4.245], [8.813, 9.602, 9.876], [9.271, 10.183, 3.564], [2.632, 0.94, 6.319], [2.803, 4.484, 7.744], [0.991, 9.658, 1.41], [9.381, 2.275, 9.509], [4.396, 6.048, 4.447], [9.629, 4.778, 7.53], [7.675, 5.908, 4.843], [1.67, 10.681, 9.208], [6.177, 8.867, 4.548], [3.896, 0.67, 2.188], [7.085, 0.142, 7.261], [6.58, 7.873, 7.839], [3.519, 7.276, 9.973], [3.954, 2.95, 4.29], [7.118, 1.803, 1.175], [1.059, 5.714, 5.199], [1.65, 6.104, 2.206]]}}, "run_times": ["melt and quench on the learned potential PET-MAD-S 1.6 (with VASP's single points, to correct its pressure), 6 runs (101 atoms): 6,839 to 9,248 s each on 4 vCPUs (AMD EPYC).", "r²SCAN+rVV10 relaxation in VASP, 6 runs (101 atoms): 237 to 655 s each on 16 vCPUs (AMD EPYC, Intel Xeon).", "r²SCAN response to a field in VASP, 4 runs (101 atoms): 1,654 to 2,679 s each on 16 vCPUs (AMD EPYC).", "r²SCAN+rVV10 force constants in VASP, 4 runs (101 atoms): 460 to 830 s each on 16 vCPUs (AMD EPYC, Intel Xeon).", "r²SCAN+rVV10 elastic constants in VASP, 6 runs (101 atoms): 687 to 1,249 s each on 16 vCPUs (AMD EPYC, Intel Xeon).", "HSE06 levels in VASP, 4 runs (101 atoms): 186 to 289 s each on 16 vCPUs (AMD EPYC, Intel Xeon).", "r²SCAN optical spectrum in VASP, 4 runs (101 atoms): 862 to 1,327 s each on 16 vCPUs (AMD EPYC)."]}